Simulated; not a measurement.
{"formula": "Rb2PtF6", "space_group": "P-3m1", "property": "Seebeck coefficient against doping and temperature", "of": {"carriers": "holes"}, "method": {"name": "Boltzmann equation at a constant relaxation time, on HSE06's bands with spin–orbit coupling, as our own script fitted them to its levels and r²SCAN's", "program": "The DFT code and BoltzTraP2 26.3.1", "known_error": "In our only tests with gaps over 1 eV in r²SCAN, on three oxides and TiCoSb, whose gaps reach 2.2 eV, it fell short of all 14 measured coefficients, typically by a third."}, "notes": ["BoltzTraP2 interpolated the bands from 51 k-points that symmetry leaves distinct, and misses further points near the edges by about 1 meV.", "Each mass is that of one parabolic band with as many holes and the same conductivity or Seebeck coefficient.", "While one sign of carrier conducts, the coefficient depends on how the relaxation time changes with energy, and not on its length. The second set of values has scattering in proportion to the density of states, which in doped crystals missed measurements by more, nearly always falling short, and sometimes had the wrong sign.", "Doping only moves the Fermi level in the static crystal's bands, which is crude at 10²¹ per cm³. Phonon drag and polarons are left out, and whether the crystal can be so doped or so heated isn't calculated.", "The remaining notes are on the crystal's structure and ground state.", "In our tests on compounds of Rh, Ir, Pd, Pt or Au with oxygen or a halogen, the gap in r²SCAN was typically 30 to 50% narrower than HSE06's, which may itself be too wide.", "With spin–orbit coupling a gap in r²SCAN is usually too narrow, so it needn't be nearer the real one than the gap without."], "caution": "Some of these results are doubtful; see the notes after them.", "structure": {"cell": {"a": 5.95, "c": 4.769}, "sites": [["Rb", "2d", "1/3", "2/3", 0.2891], ["Pt", "1a", 0, 0, 0], ["F", "6i", 0.1589, 0.8411, 0.7785]], "relaxed_in": "r²SCAN", "starting_structure": "a calculated one from the Materials Project"}, "values": {"net_doping_per_cm3": [1e+18, 1e+19, 1e+20, 1e+21], "seebeck_coefficient_microvolt_per_K": {"300 K": [842, 643, 444, 241], "600 K": [834, 636, 437, 233], "900 K": [831, 632, 434, 229]}, "seebeck_coefficient_with_scattering_by_density_of_states_microvolt_per_K": {"300 K": [867, 668, 470, 266], "600 K": [850, 652, 453, 249], "900 K": [844, 645, 446, 243]}, "seebeck_coefficient_by_axis_microvolt_per_K": {"a": {"300 K": [843, 644, 445, 242], "600 K": [835, 636, 437, 233], "900 K": [831, 632, 434, 229]}, "c": {"300 K": [792, 594, 395, 191], "600 K": [809, 610, 412, 208], "900 K": [828, 638, 439, 238]}}, "conductivity_over_relaxation_time_1e18_per_ohm_m_s": {"300 K": [0.00047, 0.0047, 0.047, 0.45], "600 K": [0.00029, 0.0029, 0.029, 0.28], "900 K": [0.00021, 0.0021, 0.021, 0.2]}, "conductivity_over_relaxation_time_by_axis_1e18_per_ohm_m_s": {"a": {"300 K": [0.0007, 0.0069, 0.069, 0.67], "600 K": [0.00043, 0.0043, 0.043, 0.41], "900 K": [0.00031, 0.0031, 0.031, 0.29]}, "c": {"300 K": [2.3e-05, 0.00023, 0.0023, 0.021], "600 K": [1.1e-05, 0.00011, 0.0011, 0.0098], "900 K": [7.2e-06, 7.2e-05, 0.00072, 0.0067]}}, "fermi_level_below_the_valence_band_top_eV": {"300 K": [-0.23, -0.17, -0.11, -0.05], "600 K": [-0.47, -0.35, -0.23, -0.11], "900 K": [-0.72, -0.54, -0.36, -0.17]}, "conductivity_mass_in_electron_masses": {"300 K": [60, 60, 60, 62], "600 K": [96, 96, 97, 100], "900 K": [130, 130, 140, 140]}, "seebeck_mass_in_electron_masses": {"300 K": [15, 15, 15, 14], "600 K": [7.0, 7.0, 6.9, 6.3], "900 K": [4.5, 4.5, 4.5, 4.1]}, "highest_power_factor_over_relaxation_time_1e10_W_per_m_K2_s": {"300 K": 2.6, "600 K": 1.5, "900 K": 1.0}, "doping_at_that_power_factor_per_cm3": {"300 K": 1e+21, "600 K": 1e+21, "900 K": 1e+21}, "seebeck_coefficient_at_that_power_factor_microvolt_per_K": {"300 K": 241, "600 K": 233, "900 K": 229}, "gap_of_these_bands_eV": 4.72}, "ground_state": {"method": "r²SCAN", "program": "dft", "energy_above_hull_meV_per_atom": 0, "magnetic_order": "none"}, "notes_on_the_results": {"notes": ["The holes are so heavy that they may hop rather than move in bands, which the calculation assumes.", "The bands are r²SCAN's, corrected by a fit to HSE06's own levels at 50 k-points. Near the edges the fit misses a point that is left out of it by about 1 meV, on average.", "The bands have a gap of 4.72 eV, against a gap of 3.02 eV in r²SCAN with spin–orbit coupling.", "Within 0.3 eV of their top, the valence bands have maxima at H (one valley). Valleys with a barrier of under 15 meV between them count as one.", "The values without an axis are for grains of all orientations side by side. It can conduct under 5% as well along c as it does at best, so the coefficient there is of little use.", "The highest power factor is sought among the dopings of 10¹⁷ to 10²¹ per cm³ that give the coefficient the carriers' own sign, and leave the Fermi level within 0.5 eV of the gap. At 300, 600 and 900 K it is still rising at one of those limits."]}, "run_times": {"this_property": ["r²SCAN+SOC single point with band energies, 2 runs (9 atoms, 80 k-points): 9 s (bands at 36 k-points) and 10 s (bands at 51 k-points) on 16 vCPUs (AMD EPYC).", "r²SCAN+SOC single point with band energies (9 atoms, 80 k-points, bands at 10 k-points): 16 s on 4 vCPUs (AMD EPYC).", "Gaussian-process model of a hybrid's correction to the bands, 3 runs: 1 s each on 4 vCPUs (Intel Xeon), summing to 3 s.", "HSE06+SOC single point with band energies, 2 runs (9 atoms, 36 k-points, light settings): 66 s (bands at 22 k-points) and 78 s (bands at 18 k-points) on 16 vCPUs (AMD EPYC).", "BoltzTraP2, band interpolation and Boltzmann transport (9 atoms, 5 bands, 51 irreducible k-points): 4 s on 4 vCPUs (Intel Xeon).", "BoltzTraP2, band interpolation and search for valleys (9 atoms, 5 bands, 51 irreducible k-points): 2 s on 4 vCPUs (Intel Xeon).", "Together these used 45 vCPU-minutes."]}}